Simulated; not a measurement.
{"formula": "K3InV2Cl9", "space_group": "P-3m1", "property": "effective masses", "method": {"name": "r²SCAN+U+rVV10 without spin–orbit coupling or phonons, as the bare bands' conductivity masses, averaged over each edge's carriers at 300 K", "program": "The DFT code and BoltzTraP2 26.3.1"}, "notes": ["A carrier's mass is the harmonic mean over directions.", "The distance to the next band is the least at one k-point, among the states within 0.1 eV of the edge.", "The masses are averaged over magnetic domains.", "Spin–orbit coupling on its heavy atoms can change the masses markedly.", "The moments are held in their order, which a real crystal may have lost at 300 K. Another order, even of nearly the same energy, can halve or double a heavy mass.", "These masses can depend strongly on the U, and with the same U two codes differed by a quarter in one of our tests. Real carriers in such a crystal may hop as small polarons, which are left out.", "The remaining notes are on the crystal's structure and ground state.", "In our tests on five chlorides and bromides, the gap in r²SCAN with a U was up to 1.5 eV too narrow.", "r²SCAN+U+rVV10 can choose the wrong magnetic order, or give one to a crystal that really has none."], "caution": "Some of these results are doubtful; see the notes after them.", "values": {"electron_mass_mₑ": 4.4, "electron_masses_by_direction_mₑ": {"in the ab plane": 5.1, "along c": 3.5}, "electron_density_of_states_mass_mₑ": 6.7, "effective_density_of_conduction_states_at_300_K_per_cm3": 4.3e+20, "distance_to_the_next_conduction_band_of_its_spin_eV": 1.86, "hole_mass_mₑ": 4.8, "hole_masses_by_direction_mₑ": {"in the ab plane": 6.0, "along c": 3.4}, "hole_density_of_states_mass_mₑ": 8.1, "effective_density_of_valence_states_at_300_K_per_cm3": 5.8e+20, "distance_to_the_next_valence_band_of_its_spin_eV": 0.46}, "structure": {"cell": {"a": 6.963, "c": 9.992}, "sites": [["K", "1a", 0, 0, 0], ["K", "2d", "1/3", "2/3", 0.2613], ["In", "1b", 0, 0, 0.5], ["V", "2d", "1/3", "2/3", 0.8504], ["Cl", "3e", 0.5, 0, 0], ["Cl", "6i", 0.1691, 0.8309, 0.7213]], "relaxed_in": "r²SCAN+U+rVV10 (U = 1 eV on V)", "starting_structure": "a calculated one from the Alexandria database"}, "ground_state": {"method": "r²SCAN+U+rVV10", "program": "dft", "energy_above_hull_meV_per_atom": 131, "magnetic_order": "antiferromagnetic", "kind_of_order_is_decided_in_this_method": false}, "notes_on_the_results": {"notes": ["The gap of these bands, 0.12 eV, is well under HSE06's, 0.31, but HSE06 can overstate the gaps of such compounds, so either may be the nearer.", "The real crystal may be a metal, without these band edges.", "The magnetic cell is twice as large as the crystal's primitive cell. That folds the bands, so the next band can be the same one, brought from another wavevector.", "The remaining notes are on the crystal's structure and ground state.", "The magnetic order is undecided, since a last start reached a state below the one that is given, and no other orders were tried there.", "Relaxed from bonds that are long and short in turn from ion to ion, which the starting structure's symmetry forbids, the crystal reaches a state with opposed spins that lies 359 meV per V below the state that is given, with a gap of about 0.5 eV. That shifts atoms by up to 1.06 Å, and the gain includes any tilts or other moves that come with it. So it would distort, and the values are the undistorted crystal's.", "In its magnetic order, a distortion strains the crystal by up to 1.1% and shifts atoms by up to 0.07 Å, which is averaged out in the structure that is given."], "on_the_method": {"known_error": "We have no test on magnets or on bands as narrow as its electrons' and holes', whose masses depend strongly on the functional and the U, and whose real carriers often hop as small polarons."}}, "run_times": {"this_property": ["r²SCAN+U+rVV10 single point with band energies, 6 runs (30 atoms, 144 k-points, spin-polarised): from 81 s (bands at 1 k-point) to 4.4 min (bands at 320 k-points) on 16 vCPUs, summing to 18 min.", "BoltzTraP2, band interpolation and Boltzmann transport (30 atoms, 4 bands, 435 irreducible k-points): 3 s on 4 vCPUs (AMD EPYC).", "Together these used 4.7 vCPU-hours."]}}